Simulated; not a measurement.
{"property": "adsorption energy", "adsorbate": "GaMe3", "adsorbate_name": "trimethylgallium", "adsorbate_formula": "C3H9Ga", "surface": "bare amorphous HfO₂", "series": ["Adsorption of the compounds MMe3 on bare amorphous HfO₂, changing the central atom M", "Adsorption of GaMe3 on bare HfO₂, changing its form and face", "Adsorption of GaMe3 on amorphous HfO₂, changing how the surface is ended"], "definition": "The energy of the slab with one adsorbate, less those of the relaxed clean slab and the free adsorbate, so that a negative one means binding. It has no zero-point, thermal or spin–orbit term.", "method": "Plane-wave PAW DFT, with a dipole correction and Gaussian smearing of 0.01 eV, extrapolated to none. r²SCAN+rVV10 relaxed the slabs at a cutoff of 570 eV with the Γ point. rev-vdW-DF2, RPBE-D3, HSE06-D3 and ωB97M-V are self-consistent single points on those structures, at 510 eV (570 for ωB97M-V). D3 is the dftd3 library's, with zero damping for RPBE and Becke–Johnson damping for HSE06. The free adsorbate is in a box, at Γ, relaxed from a conformer that the learned potential OrbMol chose. The DFT code's cutoffs are the middle of a smooth edge, and its single points have its search for lower electronic states. The slab's runs have no spin, and that with the adsorbate was tested for a magnetic state.", "slab": "The slab was cut from a glass that the learned potential PET-MAD-S 1.6 quenched from the melt, and that r²SCAN+rVV10 relaxed to zero stress. Its lower part is held, and carries three split water molecules. That potential placed the water, and annealed the slab, and r²SCAN+rVV10 then chose among several forms. Its cell has 59 O, 28 Hf and 6 H, and one adsorbate on one side, which is 0.84 per nm².", "search": "The learned potential PET-MAD with D3 and another learned potential proposed poses from 240 starts and 48 further moves. DFT took a few steps in 10 trials, and went on to relax 4. The search was for the whole molecule, and didn't look for its reactions, whose products may lie much lower. Starts were put in contact, so a barrier may lie between the gas and a structure here.", "known_errors": "Against 25 measured energies of small molecules on bare MgO, TiO₂ and ZnO, r²SCAN+rVV10 passed our check. It missed them by 0.12 eV on average (20% of their mean), always binding too strongly, and changes between like cases by 0.08 eV (23%). The other methods' errors in the energies were 9% in rev-vdW-DF2, 17% in RPBE-D3, 24% in HSE06-D3 and 19% in ωB97M-V. None of those adsorbates had Ga, so this case counts as unchecked. In 76 adsorptions of molecules on silicon and, less often, its oxide and nitride, mostly weak ones, the mean differences from our values corrected to CCSD(T) were 8% (0.05 eV) for r²SCAN+rVV10, 10% for rev-vdW-DF2, 12% for ωB97M-V, 15% for RPBE-D3 and 17% for HSE06-D3. In 70 random cases, two searches that were at least as thorough as this one differed by over 0.05 eV in five (by up to 1.2 eV, or about 50%), and in a sixth only one of them found a minimum with the molecule whole. So a lower structure is missed in a few per cent or more. In 25 cases, 1.3 to 2 times the area moved the energy by 0.02 eV on average (1%), and 0.19 at most. In 27 cases on nine crystalline faces, a slab half as thick again moved it by 0.01 eV on average (1%) and 0.08 at most, but on rutile TiO₂(110) the thickness moved it by up to 0.3 eV (12%). ", "notes": ["This is one patch of 1.2 nm² of one glass, whose sites differ from each other and from other patches'."], "adsorption_energy_eV": {"r²SCAN+rVV10": -1.82, "rev-vdW-DF2": -1.45, "RPBE-D3": -1.3, "HSE06-D3": -1.88, "ωB97M-V": -1.83}, "agreement": "The 5 functionals agree on the sign. They span 0.58 eV, or 32% of r²SCAN+rVV10's value.", "log10_of_the_desorption_rate_per_s": {"about": "Only an estimate, which takes the binding energy for the barrier. Its prefactor of 1e16 per second is assumed, and could be off by two or three powers of ten. Each 0.1 eV of error in the energy is about another, and r²SCAN+rVV10 mostly binds too strongly, so the true rate is probably higher, and may lie outside the range. A reaction may come first.", "150 °C": {"r²SCAN+rVV10": -6, "range_over_the_functionals": [-6, 1]}, "300 °C": {"r²SCAN+rVV10": 0, "range_over_the_functionals": [-1, 5]}}, "in_r²SCAN+rVV10": {"geometry": {"about": "A bond here is a distance within 0.4 Å of the sum of two covalent radii, or 0.3 Å with H.", "binding": "Its Ga is bonded to 1 O of the surface; 1 of its C is bonded to 1 Hf of the surface; 2 of its H are each bonded to 1 Hf of the surface.", "bonds_to_the_surface": {"adsorbate Ga (which had bonds to 3 C) to surface O (which had bonds to 2 Hf)": {"ang": [2.0], "bond_index_ICOBI": [0.47]}, "adsorbate C (which had bonds to 1 Ga and 3 H) to surface Hf (which had bonds to 5 O)": {"ang": [2.64], "bond_index_ICOBI": [0.26]}, "adsorbate H (which had bonds to 1 C) to surface Hf (which had bonds to 5 O)": {"ang": [2.27, 2.32], "bond_index_ICOBI": [0.06, 0.06]}}, "height_of_its_lowest_C_over_the_outermost_O_ang": 0.58, "its_most_changed_bonds_free_and_adsorbed_ang": {"Ga–C": [[1.96, 2.067], [1.96, 1.98], [1.96, 1.966]], "C–H": [[1.09, 1.102], [1.09, 1.099], [1.093, 1.1], [1.093, 1.088]]}, "angles_free_and_adsorbed_deg": {"at its bonded Ga": [[119.9, 120.0, 120.1], [113.3, 115.2, 121.8]]}, "largest_move_in_the_slab_but_for_H_ang": {"O": 0.16}, "shortest_distance_to_its_periodic_images_ang": 6.03}, "parts_of_the_energy_eV": {"straining_the_slab": 0.4, "straining_the_adsorbate": 0.52, "between_its_periodic_images_without_the_slab": 0.0, "joining_the_two_in_those_shapes": -2.74}, "rVV10's_term_within_the_whole_eV": -0.4, "bader_charges_e": {"net_on_the_adsorbate's_atoms": 0.01, "at_its_closest_bonds_before_and_after": {"adsorbate Ga (which had bonds to 3 C)": [1.31, 1.44], "surface O (which had bonds to 2 Hf)": [-1.26, -1.34], "adsorbate C (which had bonds to 1 Ga and 3 H)": [-0.41, -0.42], "adsorbate H (which had bonds to 1 C)": [-0.01, -0.06]}}, "dipole_of_the_free_adsorbate_debye": 0.0, "shift_of_the_vacuum_level_on_adsorption_eV": 0.15, "other_relaxed_structures": [{"binding": "2 of its C are each bonded to 1 Hf of the surface; its Ga is bonded to 1 O of the surface; 1 of its H is bonded to 1 Hf of the surface.", "closest_bonds": ["adsorbate C (which had bonds to 1 Ga and 3 H) to surface Hf (which had bonds to 5 O), 2.48 Å", "adsorbate Ga (which had bonds to 3 C) to surface O (which had bonds to 2 Hf), 1.95 Å"], "energy_from_the_same_zero_eV": -1.73}], "structure": {"about": "In Å, from the slab's nearest atom, with z along the outward normal.", "cell_ang": [[11.045, 0.0, 0.0], [-0.301, 10.819, 0.0], [0.0, 0.0, 32.0]], "adsorbate": ["Ga -0.24 -0.94 1.75", "C -0.10 -2.88 1.03", "H -1.16 -3.16 0.98", "H 0.47 -3.62 1.59", "H 0.42 -2.69 0.08", "C 1.38 -0.28 2.68", "H 1.32 -0.50 3.75", "H 1.45 0.82 2.62", "H 2.31 -0.70 2.30", "C -2.05 -0.46 2.34", "H -2.76 -0.61 1.53", "H -2.37 -1.06 3.19", "H -2.10 0.59 2.64"], "nearest_atoms_of_the_slab": ["O 0.00 0.00 0.00", "Hf -1.09 -3.73 -1.27", "O -2.12 -1.96 -0.82", "O -0.05 -2.42 -2.40", "O 3.24 0.42 0.02", "O 0.26 -5.28 -1.23", "Hf 1.54 1.34 -0.34", "O 1.06 3.12 0.46", "O -2.22 -5.56 -0.82", "Hf -0.82 -0.39 -1.85", "O -4.47 -0.09 -1.23", "O 3.11 -4.82 -0.32", "Hf -3.91 -1.97 -1.87", "O -1.86 1.55 -1.55"]}}, "orbital_levels_from_the_vacuum_eV": {"about": "A thin slab's edges differ from a thick crystal's, and may be those of either face. An empty level within 1.2 eV of the vacuum is left out.", "r²SCAN+rVV10": {"clean_slab_over_the_whole_zone": {"highest_filled": -7.07, "lowest_empty": -2.8}, "free_adsorbate": {"highest_filled": -6.41}, "with_the_adsorbate_on_the_mesh": {"highest_filled": -6.18, "lowest_empty": -2.84, "shares_of_those_on_the_adsorbate": [0.94, 0.01]}}, "HSE06": {"clean_slab_over_the_whole_zone": {"highest_filled": -7.76, "lowest_empty": -2.43}, "free_adsorbate": {"highest_filled": -7.02}, "with_the_adsorbate_on_the_mesh": {"highest_filled": -6.75, "lowest_empty": -2.47, "shares_of_those_on_the_adsorbate": [0.94, 0.01]}}}, "runs_below": "They are those on the slab with its adsorbate, and any that ran out of memory. The references' had like inputs, and are left out with their warnings. The first steps were stopped after six on purpose, which the DFT code can call a failure.", "run_times": ["relaxations with a learned potential, and not DFT (106 atoms): 55 s on one shared H100.", "search for poses with the learned potential PET-MAD-S 1.6.0 and D3 (106 atoms): 1,169 s on 16 vCPUs (Intel Xeon).", "r²SCAN+rVV10 first steps from several poses in the DFT code, 3 runs (106 atoms): 298 to 727 s each on 8 vCPUs (AMD EPYC, Intel Xeon).", "r²SCAN+rVV10 relaxation, 3 runs (106 atoms): 47 to 401 s each on 8 vCPUs (AMD EPYC, Intel Xeon).", "r²SCAN+rVV10 single point, 2 runs (106 atoms): 284 to 447 s each on 8 vCPUs (AMD EPYC).", "rev-vdW-DF2 and RPBE single points (106 atoms): 116 s on 8 vCPUs (Intel Xeon).", "HSE06 single point (106 atoms): 1,247 s on 8 vCPUs (Intel Xeon).", "run in the DFT code that needed more memory: 767 s on 8 vCPUs (AMD EPYC).", "ωB97M-V single point (106 atoms): 1,473 s on 16 vCPUs (Intel Xeon)."]}